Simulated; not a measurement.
{"formula": "MgTa2O6", "space_group": "P321", "property": "orbital make-up of the electronic states", "method": {"name": "r²SCAN, with Löwdin's projections of the states", "program": "our DFT code", "known_error": "In our tests on 61 crystals, our DFT code and VASP agreed within 0.05 eV on a centre and 1 point on a share nine times in ten, but another choice of orbitals often changes a share by 10 to 60% of itself, and typically moves a centre by 0.1 eV, or by 0.3 for an early metal's d and 0.7 for a metal's p."}, "notes": ["Our DFT code projects the states on free atoms' orbitals, made orthogonal by Löwdin's method, and our own script averages over energy, so counts and shares are approximate.", "A shell's centre is the mean energy of the middle 80% of its filled states, over all its element's atoms, and its marks are the means around their 10% and 90% points. Its count includes its share of the bonds, so a formally empty shell has one too.", "What a shell has below the lowest energy that is counted, as in the 2s bands of N, O and F, is left out, so its count can be short.", "Energies are from the valence-band top, and states are counted down to −12 eV. A shell may have gaps between its marks, so its centre is a mean and needn't be a level. Weight in a distant band can pull a mark far out, and the centre too.", "The shares of the highest filled and the lowest empty state are means over any states that are degenerate with them. Those within 0.3 eV can differ, since a flatter band nearby can outweigh that state.", "The rest of the states lies in shells that aren't named, such as most elements' outer s, or in no orbital, as between the atoms. Most metals' empty p shells aren't projected on, so their neighbours' counts and shares take in part of that weight.", "These states are calculated without spin–orbit coupling, which would split Ta 5d.", "The remaining notes are on the crystal's structure and ground state.", "In a wide-gap oxide of Ti, V, Nb, Ta, Mo or W, the gap in r²SCAN is typically 0 to 15% below the measured edge of absorption, by our tests."], "structure": {"cell": {"a": 8.681, "c": 4.549}, "sites": [["Mg", "1a", 0, 0, 0], ["Mg", "2d", "1/3", "2/3", 0.4937], ["Ta", "3e", 0.636, 0, 0], ["Ta", "3f", 0.301, 0, 0.5], ["O", "6g", 0.1017, 0.5414, 0.7379], ["O", "6g", 0.1095, 0.8793, 0.7647], ["O", "6g", 0.2109, 0.779, 0.2584]], "relaxed_in": "r²SCAN", "starting_structure": "a calculated one from the Alexandria database"}, "values": {"filled_shells": {"Ta 5d": {"electrons_per_atom": 2.3, "centre_eV": -3.6, "lower_mark_eV": -5.0, "upper_mark_eV": -1.4}, "O 2p": {"electrons_per_atom": 5.0, "centre_eV": -2.24, "lower_mark_eV": -4.7, "upper_mark_eV": -0.4}}, "shares_within_0.3_eV_of_the_valence_band_top_percent": {"O 2p": 96, "Ta 5d": 2, "the rest": 1}, "shares_within_0.3_eV_of_the_conduction_band_bottom_percent": {"Ta 5d": 85, "O 2p": 11, "the rest": 3}, "shares_of_the_highest_filled_state_percent": {"O 2p": 98, "Ta 5d": 1, "the rest": 1}, "shares_of_the_lowest_empty_state_percent": {"Ta 5d": 86, "O 2p": 10, "the rest": 4}}, "ground_state": {"method": "r²SCAN", "program": "our DFT code", "energy_above_hull_meV_per_atom": 20, "magnetic_order": "none"}, "notes_on_the_results": {"notes": ["The remaining notes are on the crystal's structure and ground state.", "The crystal lies 20 meV per atom above another structure of this formula, one built by analogy with a form of CdTa₂O₆, in space group Pbcn.", "Another structure of this formula, a measured one (COD 2002433) in space group P4_2/mnm, lies 14 meV per atom below the crystal."]}, "run_times": {"this_property": ["Our DFT code, r²SCAN single point with density of states (27 atoms, 96 k-points, 768-point k-mesh for the density of states): 63 s on 16 vCPUs (AMD EPYC)."]}}